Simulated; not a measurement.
{"material": "amorphous La₅₀Lu₅₀ oxynitride with 13% N", "nominal_atomic_percent": {"La": 20.76, "Lu": 20.76, "N": 7.6, "O": 50.88}, "how_its_cells_were_made": "The learned potential PET-MAD-S 1.6 cooled 6 melts of about 100 atoms (starting temperature 4100 to 4500 K) at 90 to 280 K/ps, with its pressure corrected to DFT's, to 45% of their starting temperature, and then to 300 K in a few ps. VASP, in r²SCAN+rVV10 without spin, then relaxed each glass's atoms and volume at 0 K. Springs kept the hot anions from pairing. So fast a quench leaves more disorder than a real glass has, and the composition may really crystallise or unmix.", "cell": "Number 4 of 6. One cell's values scatter about the glass's.", "atoms_in_the_cell": {"La": 21, "Lu": 20, "N": 7, "O": 51}, "structure": {"method": "A learned potential's quench, last relaxed in r²SCAN+rVV10 by our DFT code.", "cubic_cell_side_angstrom": 11.704, "positions_angstrom": {"La": [[11.52, 4.83, 1.46], [0.27, 1.93, 7.96], [4.85, 8.34, 7.69], [5.18, 10.42, 10.82], [2.34, 2.98, 4.04], [2.11, 7.9, 11.66], [10.55, 1.58, 2.64], [1.83, 0.63, 0.34], [4.19, 1.58, 8.46], [10.66, 10.32, 10.81], [6.01, 2.45, 5.55], [2.13, 10.48, 8.81], [6.53, 7.07, 4.48], [1.85, 11.59, 5.39], [0.33, 9.58, 2.64], [4.13, 9.41, 2.82], [9.37, 11.6, 5.56], [11.06, 8.92, 7.42], [8.01, 10.53, 1.95], [2.56, 4.12, 11.09], [5.8, 4.99, 8.82]], "Lu": [[8.79, 3.04, 8.16], [5.13, 0.86, 2.49], [7.67, 11.2, 8.35], [2.17, 7.89, 5.28], [10.53, 2.14, 11.1], [9.75, 8.21, 4.21], [9.07, 4.1, 4.62], [11.03, 5.56, 9.54], [8.73, 6.5, 6.83], [8.19, 4.53, 0.02], [0.01, 5.26, 5.63], [6.47, 1.97, 11.05], [6.06, 4.31, 2.59], [8.13, 8.05, 9.8], [2.61, 4.47, 7.16], [1.95, 7.16, 8.74], [8.98, 7.3, 1.25], [5.69, 6.78, 0.58], [3.06, 5.99, 2.74], [5.34, 10.76, 5.54]], "N": [[2.07, 8.68, 7.2], [9.96, 10.52, 3.47], [1.19, 5.97, 10.66], [9.7, 4.48, 6.65], [6.92, 6.25, 10.5], [0.68, 2.7, 0.35], [4.77, 8.61, 5.13]], "O": [[4.14, 0.6, 4.74], [9.06, 8.7, 6.16], [4.44, 10.71, 7.52], [6.66, 6.62, 7.07], [0.71, 5.82, 7.67], [6.29, 0.27, 0.73], [9.32, 9.92, 8.97], [8.86, 6.32, 4.67], [8.2, 2.93, 10.27], [11.67, 7.56, 5.23], [9.75, 3.35, 1.1], [11.06, 4.19, 3.75], [8.68, 8.97, 0.01], [2.19, 0.74, 7.53], [6.91, 4.29, 4.47], [8.96, 1.91, 4.36], [3.74, 6.07, 8.2], [7.46, 5.81, 1.64], [9.28, 1.07, 7.82], [3.57, 11.46, 1.75], [2.31, 5.65, 4.88], [6.58, 9.34, 9.11], [11.51, 11.16, 6.57], [4.87, 3.15, 10.21], [9.93, 0.36, 0.65], [3.49, 8.71, 9.88], [5.12, 6.26, 2.82], [3.38, 0.2, 10.33], [7.94, 8.35, 2.91], [6.27, 0.48, 9.52], [0.13, 0.51, 10.02], [5.27, 8.8, 0.85], [0.97, 10.1, 0.51], [6.74, 3.17, 1.04], [4.09, 3.19, 6.44], [2.07, 4.3, 2.17], [6.14, 10.95, 3.41], [9.91, 5.88, 11.5], [3.72, 6.02, 0.49], [6.72, 3.15, 7.62], [10.79, 7.58, 2.26], [2.06, 9.72, 4.17], [0.99, 1.09, 3.47], [10.71, 3.45, 9.36], [2.24, 7.83, 2.34], [0.51, 8.79, 9.62], [9.7, 7.06, 8.64], [4.66, 2.86, 3.25], [7.08, 11.64, 6.34], [1.08, 3.35, 6.06], [2.29, 3.22, 8.83]]}}, "density": {"method": "The volume that VASP's r²SCAN+rVV10 gave after the learned potential's quench.", "known_error": "It was 4% from the measured density (root mean square) in 45 oxide glasses and dense films.", "g_per_cm3": 7.59}, "thermal_conductivity": {"method": "Calculated by the harmonic theory of Allen and Feldman, in r²SCAN+rVV10 without spin, by our plane-wave PAW DFT code. That relaxed the cell's atoms again at its volume, to 0.003 eV/Å, and found its force constants by perturbation theory, at 500 eV and Γ. They were interpolated to 4×4×4 wavevectors, with the long-ranged forces of the Born charges. A mode's diffusivity sums its couplings to the others by the heat flux, and we gave that sum's delta function a Gaussian's standard deviation of 0.83 meV, which is four spacings of the lower half of the modes. The modes have Bose–Einstein statistics, and the structure is frozen at every temperature. Anharmonicity, the long free paths of sound waves, any electrons' heat and a film's interfaces are left out.", "known_error": "It usually reads low, and it failed its check on films. For about 55 bulk oxide glasses at room temperature, it gave a median 0.8 of the measured value, and 0.65 to 1.1 for eight in ten. About a quarter of those were measured as diffusivities, which we multiplied by our own heat capacities. For 19 oxide and nitride films the median was 0.8 too, but that range was 0.5 to 1.6, and it predicted the changes between one laboratory's films no better than assuming none. In–Zn and In–Ga–Zn oxides read 0.45 to 0.75, and no oxide of Hf or Zr could be checked. Other temperatures are nearly unchecked, and the cold values can be much lower still, as Si₃N₄'s was at 100 K.", "at_300_k_w_per_m_k": 0.717, "along_x_y_and_z_at_300_k_w_per_m_k": [0.695, 0.722, 0.736], "by_temperature_w_per_m_k": {"100 K": 0.431, "150 K": 0.552, "200 K": 0.631, "250 K": 0.683, "300 K": 0.717, "400 K": 0.757, "500 K": 0.778, "600 K": 0.791}}, "dielectric_response": {"method": "Perturbation theory in r²SCAN+rVV10 by our DFT code, on a shifted 2×2×2 mesh, with the ions' part from the harmonic modes at Γ. One soft mode can dominate that part in a cell.", "known_error": "These weren't themselves checked against measurements. In 356 oxide cells both constants were a median 2% above those of a method in VASP, whose static constant erred by about 25% against measured oxides. That one was 1.6 to 1.8 times too high for five of nine films with much La or Zr, and only 0.4 to 0.6 of the four highest measured constants, those of Nb₂O₅, SrTa₂O₆, LaLuO₃ and a bismuth borate.", "electronic_dielectric_constant": 4.54, "static_dielectric_constant": 24.5, "mean_born_charges_e": {"La": 4.05, "Lu": 3.42, "N": -3.17, "O": -2.57}}, "notes_on_the_results": {"remarks": ["1 of the 6 melts showed Bragg peaks at first, and ended amorphous only when cooled again, faster."]}, "run_times": ["r²SCAN+rVV10 relaxation, perturbation theory with a field and Allen–Feldman sums in our DFT code (99 atoms): 1,076 s on 16 vCPUs (AMD EPYC)."]}